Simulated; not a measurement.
{"material": "amorphous SiO₂/largely crystalline HfO₂ with an oxide layer of 75% Lu and 25% Sn", "family": "dipole layers between amorphous silica and largely crystalline hafnia", "design": {"dopant": "Sn", "codopant": "Lu", "share": 75}, "added_cations_1e14_per_cm2": {"Lu": 5.44, "Sn": 1.81}, "method": "Learned potentials made this structure. NEP89 quenched the two films, and PET-MAD relaxed them, and then, with every mass set to 25 u, melted the middle of the stack at 5000 K, held it at 3200 K for 4.5 ps, cooled it to 1400 K in 9 ps and then to 100 K, and relaxed it. r²SCAN at 500 eV (PAW, Γ point, dipole correction) then relaxed it for up to 12 steps, towards 0.12 eV/Å. Atoms tagged 0 stayed where the potentials put them, and those tagged 2 moved as one body. The undoped stacks' and crystalline oxides' values were calculated beforehand in the DFT code, with the same PAW files. A threshold shift is the vacuum step of a blank, which is the same stack with a layer of HfO₂, less this stack's.", "check_against_measurements": "This method missed its check: for six elements, differences between mean shifts were 0.32 V off, where 0.25 was allowed and predicting no change gives 0.44. That supports a large change's direction, and not its size. The other quantities are unchecked. No measured shift was compared for Lu. No measured shift was compared for Sn.", "limits": "There is no silicon channel, gate metal or fixed charge, and the layer was put at the interface by hand. The potentials have no explicit long-range electrostatics. PET-MAD's energies favour large dipoles more than r²SCAN's do, so it probably exaggerates differences between layers. The slab's free faces can set its gap. The melt's height is fixed by an assumed volume for each oxide, which the added thickness mostly repeats.", "note": "This is one small glass. Its step scatters from glass to glass by 0.6 to 1.2 V, depending on the layer, so only the mean of many is a prediction. A state's shares are as the DFT code divides it among the atoms, and another division would give other shares.", "zero_of_the_shifts": "The blank only adds HfO₂ to HfO₂, which should shift nothing, yet its vacuum step lies 0.26 ± 0.05 V from that of the stack with no layer, for an unknown cause. So the zero of these shifts is unsure by about that much, and those from the blank were mostly more negative than the measured ones.", "threshold_shift_of_all_cells_V": {"mean": -0.332, "standard_error": 0.072, "cells": 120, "mean_from_the_stack_with_no_layer": -0.061}, "r2SCAN": {"vacuum_step_hafnia_less_silica_eV": -0.121, "slab_gap_eV": 2.632, "highest_filled_state_shares": {"O": 0.96, "Si": 0.0, "Hf": 0.04, "Lu": 0.0, "Sn": 0.0}, "lowest_empty_state_shares": {"O": 0.61, "Si": 0.02, "Hf": 0.04, "Lu": 0.06, "Sn": 0.27}, "threshold_shift_V": -1.45, "largest_force_left_eV_per_angstrom": 0.1, "dopants": {"Lu": {"effective_coordination_number": 4.48, "oxygen_bond_angstrom": 2.15, "share_of_its_oxygens_on_Si": 0.48, "share_of_its_oxygens_on_Hf": 0.57}, "Sn": {"effective_coordination_number": 4.32, "oxygen_bond_angstrom": 1.982, "share_of_its_oxygens_on_Si": 0.12, "share_of_its_oxygens_on_Hf": 0.75}}, "Si_O_Si_bridges": 42, "oxygens_on_one_Si": 12, "O_O_bonds": 0}, "structure_from_the_learned_potentials": {"cell_angstrom": [10.5, 10.5, 29.0], "elements": "O Si Si O O Si Si O O Si O O O O O O Si Si O O O O O Si O O O O O Si O O Si Si Si O O O O O Si O Si O O Si O Si O O O O O O Si Si Si O Si O Si O O O O O Si Si Si O O O O O O O Hf O O Hf Hf O Hf O Hf O O Hf O O O Hf O O Hf O Hf O O Hf O O O O Hf O O O Hf Hf O O O Hf O Hf O Hf O O O Hf O Hf O Hf O O O Hf O O Hf O O Hf O Hf O O O Hf O O Lu O O Lu Sn O O O O O O O Lu O Lu Lu O O O Lu Sn", "tags": "011101101001001000001100111100000101100011010011010001100011010011011000122121121211212112122221111211222212211222212111211221121211122122112122111111111111111111111", "positions_angstrom": [[3.617, 1.126, 7.251], [1.462, 1.356, 10.705], [7.646, 0.911, 11.582], [8.159, 0.958, 10.066], [2.63, 7.328, 5.425], [4.97, 5.695, 12.06], [5.05, 10.13, 12.456], [6.095, 4.151, 5.662], [3.67, 4.893, 11.601], [1.507, 3.139, 6.047], [9.418, 0.23, 5.879], [2.116, 8.365, 9.897], [2.141, 4.634, 5.808], [0.182, 6.115, 5.871], [6.172, 3.024, 10.034], [10.441, 2.784, 5.715], [6.279, 2.517, 5.852], [1.749, 6.162, 6.201], [7.219, 9.412, 6.73], [8.988, 1.961, 7.801], [4.698, 6.439, 19.42], [7.581, 2.496, 12.063], [2.459, 2.173, 5.151], [8.832, 9.543, 6.831], [4.931, 6.151, 13.624], [3.772, 9.254, 11.862], [9.585, 6.794, 10.949], [0.702, 5.5, 12.752], [9.32, 8.074, 6.435], [2.61, 7.685, 8.52], [4.846, 8.746, 6.192], [6.202, 2.205, 7.451], [6.778, 5.261, 6.652], [0.016, 6.867, 12.291], [9.443, 6.507, 6.807], [0.201, 1.304, 9.714], [6.234, 0.087, 11.439], [1.699, 2.822, 7.642], [9.465, 6.393, 8.438], [7.808, 2.2, 5.4], [8.266, 7.045, 16.848], [5.103, 7.047, 11.155], [3.26, 8.761, 5.968], [9.742, 2.525, 14.59], [5.09, 1.649, 5.135], [9.194, 1.832, 6.177], [2.762, 1.666, 9.771], [2.23, 8.961, 11.392], [9.324, 9.931, 8.33], [8.457, 4.487, 10.367], [3.969, 6.852, 8.834], [2.619, 8.9, 7.446], [6.53, 4.688, 8.152], [1.483, 10.417, 11.506], [7.183, 3.742, 11.089], [3.077, 2.262, 8.278], [6.088, 8.315, 7.098], [6.265, 6.781, 6.607], [8.635, 6.055, 9.839], [1.289, 2.347, 11.979], [3.602, 1.123, 5.621], [5.825, 9.264, 13.605], [8.343, 5.433, 6.308], [1.749, 6.509, 7.808], [8.648, 0.191, 12.618], [7.727, 5.622, 17.419], [5.746, 3.326, 8.529], [9.322, 0.916, 8.987], [5.501, 7.1, 9.597], [5.972, 8.356, 8.73], [3.092, 10.142, 5.118], [4.138, 3.494, 8.379], [1.829, 2.387, 20.196], [0.064, 7.886, 21.859], [0.113, 9.638, 23.813], [6.957, 9.333, 20.258], [1.479, 9.636, 22.339], [6.081, 2.597, 15.209], [2.352, 0.555, 18.225], [6.728, 2.629, 22.357], [8.572, 8.164, 20.039], [5.316, 0.884, 21.869], [5.766, 2.275, 17.7], [1.02, 9.317, 16.912], [9.319, 4.38, 23.449], [7.481, 7.752, 15.599], [8.171, 9.634, 23.879], [8.134, 4.577, 19.113], [7.986, 2.904, 17.293], [7.839, 4.379, 22.07], [4.528, 6.264, 16.161], [6.728, 6.13, 22.357], [2.914, 9.634, 23.873], [8.173, 6.133, 23.879], [1.478, 2.635, 22.336], [2.23, 0.955, 14.876], [2.846, 10.142, 16.428], [9.897, 9.81, 14.749], [7.079, 6.534, 9.767], [6.731, 9.631, 22.352], [9.259, 10.228, 19.606], [1.836, 9.581, 20.253], [5.358, 2.629, 23.829], [5.312, 4.379, 21.871], [1.477, 6.136, 22.338], [2.594, 7.886, 22.055], [4.614, 9.162, 16.665], [7.842, 7.881, 22.065], [9.318, 7.882, 23.449], [3.861, 5.532, 17.9], [6.958, 2.878, 19.515], [5.313, 7.875, 21.87], [8.172, 2.629, 23.882], [9.32, 0.883, 23.448], [5.358, 6.128, 23.829], [0.574, 10.03, 18.711], [0.062, 4.385, 21.857], [3.339, 0.802, 19.977], [4.508, 2.067, 19.157], [2.681, 7.308, 18.027], [0.115, 2.635, 23.814], [0.698, 3.145, 18.817], [5.119, 4.112, 17.141], [4.061, 4.383, 23.451], [5.357, 9.632, 23.82], [0.838, 6.475, 18.389], [7.845, 6.222, 20.197], [2.596, 0.884, 22.053], [4.296, 9.512, 19.565], [4.061, 7.882, 23.451], [7.886, 8.084, 18.094], [1.76, 6.387, 20.21], [8.488, 1.447, 18.937], [2.592, 4.388, 22.055], [0.114, 6.133, 23.815], [3.36, 7.769, 20.026], [0.067, 0.889, 21.857], [4.062, 0.882, 23.449], [9.431, 2.989, 19.826], [10.37, 1.469, 17.999], [7.844, 0.882, 22.062], [5.404, 4.741, 15.134], [2.915, 2.635, 23.865], [2.915, 6.136, 23.87], [6.042, 9.24, 18.295], [9.597, 7.479, 13.476], [2.058, 4.594, 17.951], [8.138, 8.938, 13.919], [4.108, 1.842, 14.699], [3.686, 3.739, 14.336], [6.918, 0.585, 17.872], [4.435, 1.035, 12.971], [6.326, 4.799, 11.951], [4.299, 1.259, 16.554], [7.344, 4.867, 14.769], [10.39, 8.06, 19.068], [2.192, 4.119, 12.733], [2.641, 8.634, 14.933], [4.631, 7.98, 14.922], [0.552, 8.141, 15.146], [10.101, 4.928, 18.613], [1.301, 7.968, 12.283], [9.928, 6.944, 16.613], [0.218, 0.944, 13.731], [8.096, 3.16, 15.323]]}, "structure_after_r2SCAN": {"cell_angstrom": [10.5, 10.5, 29.0], "elements": "O Si Si O O Si Si O O Si O O O O O O Si Si O O O O O Si O O O O O Si O O Si Si Si O O O O O Si O Si O O Si O Si O O O O O O Si Si Si O Si O Si O O O O O Si Si Si O O O O O O O Hf O O Hf Hf O Hf O Hf O O Hf O O O Hf O O Hf O Hf O O Hf O O O O Hf O O O Hf Hf O O O Hf O Hf O Hf O O O Hf O Hf O Hf O O O Hf O O Hf O O Hf O Hf O O O Hf O O Lu O O Lu Sn O O O O O O O Lu O Lu Lu O O O Lu Sn", "tags": "011101101001001000001100111100000101100011010011010001100011010011011000122121121211212112122221111211222212211222212111211221121211122122112122111111111111111111111", "positions_angstrom": [[3.617, 1.126, 7.251], [1.385, 1.365, 10.695], [7.488, 0.902, 11.547], [8.031, 0.901, 10.03], [2.63, 7.328, 5.425], [4.916, 5.714, 12.066], [4.857, 10.169, 12.481], [6.095, 4.151, 5.662], [3.636, 4.913, 11.547], [1.507, 3.139, 6.047], [9.418, 0.23, 5.879], [2.074, 8.331, 9.885], [2.141, 4.634, 5.808], [0.182, 6.115, 5.871], [6.139, 3.037, 10.038], [10.441, 2.784, 5.715], [6.279, 2.517, 5.852], [1.749, 6.162, 6.201], [7.219, 9.412, 6.73], [8.988, 1.961, 7.801], [4.218, 6.451, 19.443], [7.523, 2.482, 12.039], [2.459, 2.173, 5.151], [8.832, 9.543, 6.831], [4.758, 6.15, 13.627], [3.638, 9.224, 11.875], [9.508, 6.815, 10.929], [0.591, 5.519, 12.744], [9.32, 8.074, 6.435], [2.61, 7.685, 8.52], [4.846, 8.746, 6.192], [6.202, 2.205, 7.451], [6.778, 5.261, 6.652], [-0.112, 6.882, 12.297], [9.443, 6.507, 6.807], [0.1, 1.353, 9.734], [6.02, 0.175, 11.452], [1.699, 2.822, 7.642], [9.465, 6.393, 8.438], [7.808, 2.2, 5.4], [7.832, 7.05, 16.88], [5.102, 7.074, 11.167], [3.26, 8.761, 5.968], [9.313, 2.42, 14.656], [5.09, 1.649, 5.135], [9.194, 1.832, 6.177], [2.698, 1.673, 9.762], [2.107, 8.952, 11.375], [9.324, 9.931, 8.33], [8.423, 4.478, 10.368], [3.969, 6.852, 8.834], [2.619, 8.9, 7.446], [6.53, 4.688, 8.152], [1.387, 10.406, 11.422], [7.138, 3.76, 11.104], [3.077, 2.262, 8.278], [6.088, 8.315, 7.098], [6.265, 6.781, 6.607], [8.603, 6.039, 9.824], [1.184, 2.344, 11.967], [3.602, 1.123, 5.621], [5.619, 9.295, 13.624], [8.343, 5.433, 6.308], [1.749, 6.509, 7.808], [8.45, 0.119, 12.575], [7.268, 5.63, 17.432], [5.746, 3.326, 8.529], [9.249, 0.909, 9.002], [5.488, 7.106, 9.604], [5.972, 8.356, 8.73], [3.092, 10.142, 5.118], [4.138, 3.494, 8.379], [1.296, 2.359, 20.228], [-0.556, 7.86, 21.897], [-0.507, 9.611, 23.852], [6.457, 9.308, 20.313], [0.859, 9.61, 22.377], [5.698, 2.564, 15.236], [1.872, 0.554, 18.265], [6.108, 2.603, 22.396], [8.1, 8.135, 20.106], [4.696, 0.858, 21.907], [5.288, 2.292, 17.84], [0.636, 9.288, 16.934], [8.699, 4.354, 23.488], [7.1, 7.733, 15.58], [7.551, 9.607, 23.917], [7.708, 4.544, 19.113], [7.547, 2.894, 17.371], [7.219, 4.353, 22.109], [4.087, 6.278, 16.143], [6.107, 6.104, 22.395], [2.294, 9.608, 23.912], [7.553, 6.107, 23.917], [0.858, 2.609, 22.375], [1.871, 0.958, 14.887], [2.449, 10.159, 16.478], [9.594, 9.767, 14.758], [7.05, 6.516, 9.746], [6.111, 9.605, 22.391], [8.787, 10.169, 19.643], [1.31, 9.562, 20.292], [4.737, 2.603, 23.868], [4.692, 4.352, 21.909], [0.857, 6.11, 22.377], [1.974, 7.86, 22.093], [4.232, 9.202, 16.675], [7.222, 7.855, 22.104], [8.698, 7.856, 23.487], [3.407, 5.555, 17.9], [6.488, 2.881, 19.578], [4.693, 7.849, 21.909], [7.552, 2.603, 23.921], [8.7, 0.856, 23.486], [4.738, 6.101, 23.868], [0.092, 9.974, 18.72], [-0.558, 4.358, 21.896], [2.812, 0.788, 20.054], [4.007, 2.049, 19.255], [2.196, 7.284, 18.068], [-0.505, 2.609, 23.853], [0.243, 3.072, 18.775], [4.706, 4.125, 17.187], [3.441, 4.357, 23.49], [4.737, 9.605, 23.858], [0.37, 6.421, 18.443], [7.458, 6.186, 20.201], [1.976, 0.857, 22.091], [3.769, 9.484, 19.601], [3.441, 7.856, 23.49], [7.416, 8.086, 18.118], [1.235, 6.353, 20.26], [8.026, 1.403, 19.021], [1.972, 4.362, 22.093], [-0.506, 6.107, 23.854], [2.859, 7.747, 20.099], [-0.553, 0.863, 21.895], [3.442, 0.856, 23.488], [9.004, 2.956, 19.831], [9.865, 1.385, 18.011], [7.224, 0.856, 22.101], [5.071, 4.746, 15.206], [2.295, 2.608, 23.904], [2.295, 6.11, 23.909], [5.571, 9.237, 18.376], [9.41, 7.436, 13.463], [1.643, 4.559, 17.974], [7.874, 8.868, 13.908], [3.76, 1.827, 14.74], [3.394, 3.741, 14.348], [6.427, 0.593, 17.96], [4.164, 1.021, 13.023], [6.283, 4.828, 11.952], [3.842, 1.309, 16.622], [7.006, 4.808, 14.81], [9.903, 8.007, 19.093], [2.1, 4.144, 12.638], [2.31, 8.636, 14.961], [4.33, 8.014, 14.939], [0.241, 8.092, 15.226], [9.657, 4.847, 18.536], [1.136, 7.991, 12.243], [9.489, 6.95, 16.645], [-0.126, 0.928, 13.761], [7.698, 3.1, 15.413]]}, "run_times": ["melt and quench of 2 cells with the learned potential PET-MAD, 64 runs (165 atoms): 3,863 to 7,156 s each on 4 vCPUs (AMD EPYC).", "r²SCAN relaxation, 128 runs (165 atoms): 141 to 1,082 s each on 16 vCPUs (AMD EPYC, Intel Xeon).", "HSE06 single point, 4 runs (165 atoms): 471 to 678 s each on 16 vCPUs (AMD EPYC)."]}